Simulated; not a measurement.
{"formula": "Ba3Ni2P4", "space_group": "C2/m", "property": "orbital make-up of the electronic states", "method": {"name": "r²SCAN, with Löwdin's projections of the states", "program": "our DFT code", "known_error": "In our tests on 61 crystals, our DFT code and VASP agreed within 0.05 eV on a centre and 1 point on a share nine times in ten, but another choice of orbitals often changes a share by 10 to 60% of itself, and typically moves a centre by 0.1 eV, or by 0.3 for an early metal's d and 0.7 for a metal's p."}, "notes": ["Our DFT code projects the states on free atoms' orbitals, made orthogonal by Löwdin's method, and our own script averages over energy, so counts and shares are approximate.", "A shell's centre is the mean energy of the middle 80% of its filled states, over all its element's atoms, and its marks are the means around their 10% and 90% points. Its count includes its share of the bonds, so a formally empty shell has one too.", "Energies are from the Fermi level, and states are counted down to −12 eV, or −17 for Ba 5p and P 3p. A shell may have gaps between its marks, so its centre is a mean and needn't be a level. Weight in a distant band can pull a mark far out, and the centre too.", "Densities of states are of both spins, and are converged to about 5%, except beside narrow peaks and in dips. Those at the Fermi level are averaged over about 0.1 eV, so beside a steep edge they take in its tail.", "The rest of the states lies in shells that aren't named, such as most elements' outer s, or in no orbital, as between the atoms. Most metals' empty p shells aren't projected on, so their neighbours' counts and shares take in part of that weight.", "The empty d shell of Ba is projected on for the shares, and not for the counts.", "The d shell of Ba is wide enough to take in part of the neighbours' states, so its weight at the Fermi level can be too high.", "These states are calculated without spin–orbit coupling, which would split Ba 5p."], "structure": {"cell": {"a": 16.455, "b": 4.126, "c": 7.036, "beta": 115.52}, "sites": [["Ba", "2a", 0, 0, 0], ["Ba", "4i", 0.1492, 0, 0.5754], ["Ni", "4i", 0.3325, 0, 0.0452], ["P", "4i", 0.2061, 0, 0.1051], ["P", "4i", 0.4753, 0, 0.3259]], "relaxed_in": "r²SCAN", "starting_structure": "a calculated one from the Alexandria database"}, "values": {"filled_shells": {"Ba 5p": {"electrons_per_atom": 6.0, "centre_eV": -13.59, "lower_mark_eV": -14.2, "upper_mark_eV": -12.3}, "Ni 3d": {"electrons_per_atom": 8.9, "centre_eV": -2.06, "lower_mark_eV": -3.7, "upper_mark_eV": -0.8}, "P 3p": {"electrons_per_atom": 4.3, "centre_eV": -3.05, "lower_mark_eV": -6.2, "upper_mark_eV": -0.7}}, "states_at_the_fermi_level_per_eV_per_atom": 0.42, "mean_states_per_eV_per_atom_in_ranges_from_the_fermi_level": {"−1.5 to 0 eV": 0.78, "−0.3 to 0 eV": 0.43, "0 to 0.3 eV": 0.47, "0 to 1.5 eV": 0.35}, "shares_at_the_fermi_level_percent": {"P 3p": 41, "Ni 3d": 32, "Ba 5d": 18, "the rest": 8}, "states_at_the_fermi_level_per_eV_per_atom_of_its_element": {"Ba 5d": 0.23, "Ni 3d": 0.6, "P 3p": 0.39}}, "ground_state": {"method": "r²SCAN", "program": "our DFT code", "energy_above_hull_meV_per_atom": 108, "magnetic_order": "none"}, "notes_on_the_results": {"notes": ["Within 1.5 eV of the Fermi level the density of states, per eV and atom and averaged over about 0.1 eV, is highest (1.43) at the lower end of that range. Within 1.5 eV of the Fermi level it is lowest (0.14) at +1.40 eV."]}, "run_times": {"this_property": ["Our DFT code, r²SCAN single point with density of states, 2 runs (9 atoms, 486 k-points, 3,179-point k-mesh for the density of states): 48 to 67 s each on 16 vCPUs (AMD EPYC).", "Of these, the runs added for the analysis of the shells (methods run: r²SCAN) used 18 vCPU-minutes.", "Of these, the runs added for the analysis of the Fermi level (methods run: r²SCAN) used 13 vCPU-minutes.", "A calculation may also rest on runs that weren't added for it."]}}